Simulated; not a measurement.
{"formula": "Ag2HgSnTe2Se2", "space_group": "C2", "property": "point defect", "of": {"defect": "Se vacancy"}, "method": {"name": "DD-RSH-CAM supercell at one k-point, with the atoms held where r²SCAN+rVV10 left them after a search in PBEsol, and corrected for its size", "program": "VASP 6.6.1, with our DFT code for the band gap and the permittivities, and pydefect 0.10.1 for the correction", "known_error": "Seven anion vacancies' levels were 0.2 eV from measured ones on average."}, "notes": ["Those differ slightly, which adds to the error of any difference between the runs, and can by itself fail a check.", "The remaining notes are on the crystal's structure and ground state.", "r²SCAN+rVV10 puts Cu's and Ag's filled d levels too high, so such a compound's gap is typically 0.6 to 1.1 eV too narrow, and can close.", "With spin–orbit coupling a gap in r²SCAN+rVV10 is usually too narrow, so it needn't be nearer the real one than the gap without."], "caution": "Some of these results are doubtful; see the notes after them.", "values": {"host_band_gap_eV": 0.57, "stable_charges": [0], "further_charges_may_be_stable": true, "transition_levels": []}, "structure": {"cell": {"a": 13.912, "b": 6.209, "c": 6.188, "beta": 115.49}, "sites": [["Ag", "4c", 0.248, 0, 0.2865], ["Hg", "2a", 0, 0.5561, 0], ["Sn", "2b", 0, 0.0571, 0.5], ["Te", "4c", 0.1367, 0.7865, 0.861], ["Se", "4c", 0.1193, 0.2726, 0.3583]], "relaxed_in": "r²SCAN+rVV10", "starting_structure": "a calculated one from the Open Quantum Materials Database"}, "ground_state": {"method": "r²SCAN+rVV10", "program": "our DFT code", "energy_above_hull_meV_per_atom": 39, "magnetic_order": "none"}, "notes_on_the_results": {"notes": ["Charges from +2 to 0 were calculated, in a supercell of 48 atoms whose images lie 11.7 Å apart. There, at one mean-value k-point, away from Γ, VASP relaxed six defect structures with PBEsol, and then, with r²SCAN+rVV10, the best at each charge that the defect held. A relaxation stops, often at its first step in the second functional, once it is predicted to gain under 4 meV more in the first or 8 meV in the second, and that gain is counted. One that runs out of steps may have up to 50 meV left. The size correction (after Kumagai and Oba) uses a static permittivity taken as 14.1 to 17.1 by axis. In our DFT code's perturbation theory with r²SCAN a polar vibration is too near zero in frequency to fix the permittivity, and that vibration is taken as real and very soft. That functional gives this crystal a direct gap of only 0.13 eV, so the permittivity is a rough one, from a coarse k-mesh that avoids the points of high symmetry.", "VASP then ran DD-RSH-CAM on one of the defect's structures and on the perfect cell, with the atoms held. Those are the states that were stable in r²SCAN or might become so, and the hybrid hasn't tested any other charge. The valence-band top is the perfect cell's highest level, moved by r²SCAN's step from its k-point to the true top, and the gap of 0.6 eV is DD-RSH-CAM's by our DFT code. Spin–orbit coupling is left out, and may narrow that gap by up to a few tenths of an eV. DD-RSH-CAM's share of exact exchange falls from 100% at short range to 7% at long range, which is the inverse of the crystal's electronic permittivity, and is half way between at 0.4 Å.", "The defect is neutral at every Fermi level, with no level found in the gap. No positive state was found to be stable in the gap. No negative state was found to be stable in the gap.", "Counting from the valence-band top, the study from r²SCAN+rVV10's energies, in HSE06's gap of 0.5 eV, has no level in the gap.", "At a charge of 0, its nearest Sn (at first 2.56 Å away) moves about 0.55 Å inwards, its 2 nearest Ag (at first 2.60 to 2.64 Å away) move by 0.6 to 0.9 Å outwards, and its nearest Hg (at first 2.76 Å away) moves about 0.6 Å outwards.", "No run was made at a negative charge, since the search stops where PBEsol shows no level of the defect's own for more electrons, so such a state isn't ruled out.", "The remaining notes are on the crystal's structure and ground state.", "The crystal's relaxation moved far from the starting structure."]}, "run_times": {"this_property": ["Our DFT code, r²SCAN DFPT permittivity and Born charges with their ground state (8 atoms, 144 k-points, 648-point k-mesh for the density and further k-points of its own for the field's response): 2.3 min on 16 vCPUs (AMD EPYC).", "Our DFT code, RPA@r²SCAN dielectric matrix at one q-point with its ground state (8 atoms, 4 k-points, 1,006 empty bands, 150 eV screening cutoff): 18 s on 16 vCPUs (AMD EPYC).", "Our DFT code, DD-RSH-CAM single point, 2 runs (8 atoms, 60 k-points): 1.8 to 1.9 min each on 16 vCPUs (AMD EPYC).", "Our DFT code, DD-RSH-CAM's screened stand-in single point with band energies, 2 runs (8 atoms, 60 k-points): 1.9 min (bands at 1 k-point) and 2.1 min (bands at 5 k-points) on 16 vCPUs (AMD EPYC).", "Our DFT code, r²SCAN single point, 2 runs (8 atoms): 8 s (36 k-points) and 21 s (144 k-points) on 4 vCPUs (AMD EPYC).", "Our DFT code, r²SCAN single point with band energies (8 atoms, 96 k-points, bands at 141 k-points): 19 s on 16 vCPUs (AMD EPYC).", "Our DFT code, r²SCAN single point with band energies, 2 runs (8 atoms, 96 k-points, bands at 5 k-points): 23 to 25 s each on 4 vCPUs (AMD EPYC).", "Our DFT code, HSE06 single point with band energies, 2 runs (8 atoms, 60 k-points): 96 s (bands at 1 k-point) and 2.5 min (bands at 5 k-points) on 16 vCPUs.", "Our DFT code, HSE06 single point (8 atoms, 60 k-points): 2.1 min on 16 vCPUs (AMD EPYC).", "Our DFT code, r²SCAN single point with band energies (8 atoms, 75 k-points, bands at 4 k-points): 12 s on 4 vCPUs (AMD EPYC 9R45).", "Our DFT code, r²SCAN DFPT permittivity and Born charges with their ground state (8 atoms, 32 k-points): 10 min on 4 vCPUs (Intel Xeon 6975P-C).", "Our DFT code, r²SCAN DFPT Γ-point phonons with their ground state (8 atoms, 32 k-points): 97 s on 4 vCPUs (Intel Xeon 6975P-C).", "pydefect, finite-size charge corrections, 3 runs: 2 to 4 s each on 4 vCPUs, summing to 8 s.", "Its runs, timed or not, include those on the perfect crystal, and the semilocal search for the defect's structures."]}}